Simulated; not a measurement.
{"formula": "EuGdH4", "space_group": "P4/mmm", "property": "Mössbauer parameters", "of": {"nucleus": "155Gd"}, "method": {"name": "r²SCAN", "program": "dft", "known_error": "In our tests its isomer shifts missed 17 measured ones by 0.02 mm/s on average, of a range of 0.7."}, "notes": ["The parameters are for atoms at rest. Velocities are for the γ ray of 86.5 keV. The coupling is eQVzz, for the ground level's tabulated quadrupole moment Q of +1270 mb (Stone, IAEA, INDC(NDS)-0833, 2021).", "The isomer shift is against a source in SmPd₃, from the density at the nucleus by a straight line that is fitted to the measured shifts of 17 sites. Thirteen of those sites are in closely related silicides, and none is in an oxide. In our tests on three metals, Vzz was 0.4 to 1.6 times the measured one.", "Spin–orbit coupling is left out, which can move the gradients at and beside Eu and Gd. In our tests it moved some heavy elements' by next to nothing, and Bi's in Bi₂Se₃ by over half.", "The gradients are those of the magnetic state, whose order, uneven filling of the orbitals or slight distortion can give a site a gradient or an asymmetry that the structure's symmetry forbids.", "The remaining notes are on the crystal's structure and ground state.", "r²SCAN puts Eu's filled 4f levels too high, which narrows the gap of a compound of divalent Eu or closes it, and its volume can be 5% too small.", "r²SCAN can choose the wrong magnetic order in a metal."], "structure": {"cell": {"a": 3.827, "c": 5.48}, "sites": [["Eu", "1a", 0, 0, 0], ["Gd", "1d", 0.5, 0.5, 0.5], ["H", "4i", 0, 0.5, 0.2672]], "relaxed_in": "r²SCAN", "starting_structure": "a calculated one, made by putting other elements into a structure from the Materials Project or the Crystallography Open Database and relaxing it with the learned potential PET-OMat"}, "values": {"sites": {"Gd": {"isomer_shift_mm_per_s": 0.49, "quadrupole_coupling_mm_per_s": 1.16, "Vzz_1e21_V_per_m2": 2.63, "asymmetry": 0, "Vzz_axis": "along c"}}}, "ground_state": {"method": "r²SCAN", "program": "dft", "energy_above_hull_meV_per_atom": 18, "magnetic_order": "ferromagnetic"}, "notes_on_the_results": {"notes": ["No hyperfine field is given, since in our tests at Eu and Gd its contact part was 3 to 8 times the whole measured field."]}, "run_times": {"this_property": ["r²SCAN single point with electric field gradients, 3 runs (6 atoms, spin-polarised): from 43 s (2,268 k-points) to 4.6 min (4,840 k-points) on 16 vCPUs (Intel Xeon), summing to 7.0 min."]}}